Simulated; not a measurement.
{"series": "ZnO with 8 Mg on cation sites, in a cell of 48 formula units, as a film", "what_changes": "the strain", "about": "These values are gathered from the members' own records, and the series may have further members that aren't given here. A pair of members is compared in the methods that have both. The methods disagree on it if two put it in opposite orders, each by more than any stated margin, and it's otherwise too close to tell if one is within that margin. Signs are counted likewise. A percentage is null where the mean size is within the margin. Agreement between methods doesn't show that they're right.", "quantities": [{"quantity": "the wurtzite phase's gap, in eV", "methods_and_checks": ["DFT, from structures that the learned potential PET-MAD proposed. Each semilocal functional has its own relaxations, and any other method is a single point on those of r²SCAN+rVV10. A film is a bulk cell, strained from its own composition's stress-free wurtzite phase. The gap counts a defect's level. The nearest checks against measurements follow. The HSE06 gap, against AlScN, AlBN, AlYN and ZnMgO films: 12% off on 13 values (mark 10%); the changes are 39% off; 7 of 8 go the right way. This missed our marks."], "members": [{"member": "-3%", "r²SCAN+rVV10": 1.59, "r²SCAN": 1.63, "PBEsol": 1.06, "LDA": 1.16, "HSE06": 2.92}, {"member": "-2%", "r²SCAN+rVV10": 1.6, "r²SCAN": 1.64, "PBEsol": 1.08, "LDA": 1.18, "HSE06": 2.94}, {"member": "-1%", "r²SCAN+rVV10": 1.61, "r²SCAN": 1.66, "PBEsol": 1.09, "LDA": 1.19, "HSE06": 2.95}, {"member": "0%", "r²SCAN+rVV10": 1.62, "r²SCAN": 1.67, "PBEsol": 1.11, "LDA": 1.21, "HSE06": 2.96}, {"member": "1%", "r²SCAN+rVV10": 1.63, "r²SCAN": 1.67, "PBEsol": 1.11, "LDA": 1.21, "HSE06": 2.96}, {"member": "2%", "r²SCAN+rVV10": 1.64, "r²SCAN": 1.68, "PBEsol": 1.12, "LDA": 1.22, "HSE06": 2.96}, {"member": "3%", "r²SCAN+rVV10": 1.64, "r²SCAN": 1.68, "PBEsol": 1.12, "LDA": 1.23, "HSE06": 2.96}], "agreement": {"margin": 0.03, "all methods": {"on_each_member's_sign": {"agree": 7, "disagree": 0}, "on_each_pair's_order": {"agree": 3, "disagree": 0, "too_close_to_tell": 18}}, "r²SCAN against r²SCAN+rVV10": {"on_each_member's_sign": {"agree": 7, "disagree": 0}, "on_each_pair's_order": {"agree": 5, "disagree": 0, "too_close_to_tell": 16}, "mean_difference": 0.0429, "mean_absolute_difference_as_percent_of_the_mean_size": 2.6, "mean_absolute_difference_in_changes_between_members_as_percent_of_their_mean_size": null}, "PBEsol against r²SCAN+rVV10": {"on_each_member's_sign": {"agree": 7, "disagree": 0}, "on_each_pair's_order": {"agree": 5, "disagree": 0, "too_close_to_tell": 16}, "mean_difference": -0.52, "mean_absolute_difference_as_percent_of_the_mean_size": 32.1, "mean_absolute_difference_in_changes_between_members_as_percent_of_their_mean_size": null}, "LDA against r²SCAN+rVV10": {"on_each_member's_sign": {"agree": 7, "disagree": 0}, "on_each_pair's_order": {"agree": 5, "disagree": 0, "too_close_to_tell": 16}, "mean_difference": -0.419, "mean_absolute_difference_as_percent_of_the_mean_size": 25.9, "mean_absolute_difference_in_changes_between_members_as_percent_of_their_mean_size": null}, "HSE06 against r²SCAN+rVV10": {"on_each_member's_sign": {"agree": 7, "disagree": 0}, "on_each_pair's_order": {"agree": 3, "disagree": 0, "too_close_to_tell": 18}, "mean_difference": 1.33, "mean_absolute_difference_as_percent_of_the_mean_size": 82.3, "mean_absolute_difference_in_changes_between_members_as_percent_of_their_mean_size": null}}}, {"quantity": "the barrier to uniform reversal by the layered hexagonal structure, in meV per formula unit", "methods_and_checks": ["DFT, from structures that the learned potential PET-MAD proposed. Each semilocal functional has its own relaxations, and any other method is a single point on those of r²SCAN+rVV10. A film is a bulk cell, strained from its own composition's stress-free wurtzite phase. A barrier is its top over the starting state, so it leaves out the larger climb from any lower structure on the way. Barriers have no measured values. The nearest checks against measurements follow, for r²SCAN+rVV10. The steepest slope of a uniform reversal's energy against its polarisation, in stress-free cells, against alloy films' coercive fields: 4.0 times as large on 9 values (mark 50%). This missed our marks. In clamped AlScN it's 6 times. Films switch by nuclei and moving walls. That slope's relative changes, against those of coercive fields: the changes are 39% off; 12 of 14 go the right way. This met our marks."], "members": [{"member": "-3%", "note": "Its own record lists a doubt. In LDA the band by the layered hexagonal structure settled on another way than in r²SCAN+rVV10, so its top (377.0 meV per formula unit) isn't counted as this route's barrier.", "r²SCAN+rVV10": 379.3, "r²SCAN": 367.1, "PBEsol": 346.3, "HSE06": 385.4}, {"member": "-2%", "r²SCAN+rVV10": 343.1, "r²SCAN": 334.0, "PBEsol": 318.1, "LDA": 346.2, "HSE06": 363.0}, {"member": "-1%", "r²SCAN+rVV10": 284.6, "r²SCAN": 280.6, "PBEsol": 273.2, "LDA": 297.3, "HSE06": 315.5}, {"member": "0%", "r²SCAN+rVV10": 225.6, "r²SCAN": 225.6, "PBEsol": 221.4, "LDA": 239.1, "HSE06": 260.6}, {"member": "1%", "r²SCAN+rVV10": 172.3, "r²SCAN": 175.5, "PBEsol": 173.6, "LDA": 185.6, "HSE06": 210.1}, {"member": "2%", "r²SCAN+rVV10": 124.8, "r²SCAN": 130.2, "PBEsol": 130.3, "LDA": 137.6, "HSE06": 163.9}, {"member": "3%", "r²SCAN+rVV10": 82.6, "r²SCAN": 89.5, "PBEsol": 91.4, "LDA": 94.7, "HSE06": 121.7}], "agreement": {"margin": 2.0, "all methods": {"on_each_member's_sign": {"agree": 7, "disagree": 0}, "on_each_pair's_order": {"agree": 21, "disagree": 0}}, "r²SCAN against r²SCAN+rVV10": {"on_each_member's_sign": {"agree": 7, "disagree": 0}, "on_each_pair's_order": {"agree": 21, "disagree": 0}, "mean_difference": -1.4, "mean_absolute_difference_as_percent_of_the_mean_size": 2.5, "mean_absolute_difference_in_changes_between_members_as_percent_of_their_mean_size": 6.5}, "PBEsol against r²SCAN+rVV10": {"on_each_member's_sign": {"agree": 7, "disagree": 0}, "on_each_pair's_order": {"agree": 21, "disagree": 0}, "mean_difference": -8.29, "mean_absolute_difference_as_percent_of_the_mean_size": 5.5, "mean_absolute_difference_in_changes_between_members_as_percent_of_their_mean_size": 13.8}, "HSE06 against r²SCAN+rVV10": {"on_each_member's_sign": {"agree": 7, "disagree": 0}, "on_each_pair's_order": {"agree": 21, "disagree": 0}, "mean_difference": 29.7, "mean_absolute_difference_as_percent_of_the_mean_size": 12.9, "mean_absolute_difference_in_changes_between_members_as_percent_of_their_mean_size": 10.0}, "LDA against r²SCAN+rVV10": {"on_each_member's_sign": {"agree": 6, "disagree": 0}, "on_each_pair's_order": {"agree": 15, "disagree": 0}, "mean_difference": 11.2, "mean_absolute_difference_as_percent_of_the_mean_size": 5.5, "mean_absolute_difference_in_changes_between_members_as_percent_of_their_mean_size": 3.0}}}, {"quantity": "the barrier on the lowest free path found, in meV per formula unit", "methods_and_checks": ["DFT, from structures that the learned potential PET-MAD proposed. Each semilocal functional has its own relaxations, and any other method is a single point on those of r²SCAN+rVV10. A film is a bulk cell, strained from its own composition's stress-free wurtzite phase. A barrier is its top over the starting state, so it leaves out the larger climb from any lower structure on the way. On a free path the rows of atoms needn't reverse in step, so its barrier depends on the cell's size. The main method is r²SCAN+rVV10. The other methods have only the saddle that is highest in the main one. Barriers have no measured values. The nearest checks against measurements follow, for r²SCAN+rVV10. The steepest slope of a uniform reversal's energy against its polarisation, in stress-free cells, against alloy films' coercive fields: 4.0 times as large on 9 values (mark 50%). This missed our marks. In clamped AlScN it's 6 times. Films switch by nuclei and moving walls. That slope's relative changes, against those of coercive fields: the changes are 39% off; 12 of 14 go the right way. This met our marks."], "members": [{"member": "-3%", "r²SCAN+rVV10": 75.0, "r²SCAN": 67.8, "PBEsol": 65.4, "LDA": 74.8, "HSE06": 61.0}, {"member": "-2%", "r²SCAN+rVV10": 71.9, "r²SCAN": 65.2, "PBEsol": 63.4, "LDA": 72.0, "HSE06": 58.8}, {"member": "-1%", "r²SCAN+rVV10": 67.7, "r²SCAN": 61.7, "PBEsol": 59.6, "LDA": 67.4, "HSE06": 56.5}, {"member": "0%", "r²SCAN+rVV10": 64.1, "r²SCAN": 58.7, "PBEsol": 57.1, "LDA": 64.4, "HSE06": 54.5}, {"member": "1%", "r²SCAN+rVV10": 60.0, "r²SCAN": 55.5, "PBEsol": 53.6, "LDA": 59.9, "HSE06": 53.1}, {"member": "2%", "r²SCAN+rVV10": 54.2, "r²SCAN": 50.4, "PBEsol": 49.2, "LDA": 55.3, "HSE06": 49.2}, {"member": "3%", "r²SCAN+rVV10": 48.4, "r²SCAN": 46.1, "PBEsol": 44.8, "LDA": 49.3, "HSE06": 48.3}], "agreement": {"margin": 2.0, "all methods": {"on_each_member's_sign": {"agree": 7, "disagree": 0}, "on_each_pair's_order": {"agree": 17, "disagree": 0, "too_close_to_tell": 4}}, "r²SCAN against r²SCAN+rVV10": {"on_each_member's_sign": {"agree": 7, "disagree": 0}, "on_each_pair's_order": {"agree": 21, "disagree": 0}, "mean_difference": -5.13, "mean_absolute_difference_as_percent_of_the_mean_size": 8.1, "mean_absolute_difference_in_changes_between_members_as_percent_of_their_mean_size": 17.9}, "PBEsol against r²SCAN+rVV10": {"on_each_member's_sign": {"agree": 7, "disagree": 0}, "on_each_pair's_order": {"agree": 20, "disagree": 0, "too_close_to_tell": 1}, "mean_difference": -6.89, "mean_absolute_difference_as_percent_of_the_mean_size": 10.9, "mean_absolute_difference_in_changes_between_members_as_percent_of_their_mean_size": 21.7}, "LDA against r²SCAN+rVV10": {"on_each_member's_sign": {"agree": 7, "disagree": 0}, "on_each_pair's_order": {"agree": 21, "disagree": 0}, "mean_difference": 0.257, "mean_absolute_difference_as_percent_of_the_mean_size": 0.7, "mean_absolute_difference_in_changes_between_members_as_percent_of_their_mean_size": 5.5}, "HSE06 against r²SCAN+rVV10": {"on_each_member's_sign": {"agree": 7, "disagree": 0}, "on_each_pair's_order": {"agree": 18, "disagree": 0, "too_close_to_tell": 3}, "mean_difference": -8.56, "mean_absolute_difference_as_percent_of_the_mean_size": 13.6, "mean_absolute_difference_in_changes_between_members_as_percent_of_their_mean_size": 50.6}}}, {"quantity": "the polarisation that reverses by the layered hexagonal structure, in μC/cm²", "methods_and_checks": ["DFT, from structures that the learned potential PET-MAD proposed. Each semilocal functional has its own relaxations, and any other method is a single point on those of r²SCAN+rVV10. A film is a bulk cell, strained from its own composition's stress-free wurtzite phase. The nearest checks against measurements follow, for r²SCAN+rVV10. The polarisation, against the remanent one of AlScN, AlBN, AlYN, AlGdN, GaScN and ZnMgO films: 7% off on 15 values (mark 10%); the changes are 37% off; 6 of 6 go the right way. This met our marks."], "members": [{"member": "-3%", "r²SCAN+rVV10": 97.6, "r²SCAN": 96.7, "PBEsol": 97.4, "LDA": 100.5}, {"member": "-2%", "r²SCAN+rVV10": 93.1, "r²SCAN": 92.3, "PBEsol": 92.9, "LDA": 95.8}, {"member": "-1%", "r²SCAN+rVV10": 88.6, "r²SCAN": 88.0, "PBEsol": 88.5, "LDA": 91.2}, {"member": "0%", "r²SCAN+rVV10": 84.1, "r²SCAN": 83.6, "PBEsol": 84.2, "LDA": 86.6}, {"member": "1%", "r²SCAN+rVV10": 79.6, "r²SCAN": 79.1, "PBEsol": 80.0, "LDA": 82.1}, {"member": "2%", "r²SCAN+rVV10": 75.0, "r²SCAN": 74.5, "PBEsol": 75.6, "LDA": 77.5}, {"member": "3%", "r²SCAN+rVV10": 69.9, "r²SCAN": 70.4, "PBEsol": 71.1, "LDA": 72.6}], "agreement": {"margin": 0.3, "all methods": {"on_each_member's_sign": {"agree": 7, "disagree": 0}, "on_each_pair's_order": {"agree": 21, "disagree": 0}}, "r²SCAN against r²SCAN+rVV10": {"on_each_member's_sign": {"agree": 7, "disagree": 0}, "on_each_pair's_order": {"agree": 21, "disagree": 0}, "mean_difference": -0.471, "mean_absolute_difference_as_percent_of_the_mean_size": 0.7, "mean_absolute_difference_in_changes_between_members_as_percent_of_their_mean_size": 3.8}, "PBEsol against r²SCAN+rVV10": {"on_each_member's_sign": {"agree": 7, "disagree": 0}, "on_each_pair's_order": {"agree": 21, "disagree": 0}, "mean_difference": 0.257, "mean_absolute_difference_as_percent_of_the_mean_size": 0.5, "mean_absolute_difference_in_changes_between_members_as_percent_of_their_mean_size": 4.9}, "LDA against r²SCAN+rVV10": {"on_each_member's_sign": {"agree": 7, "disagree": 0}, "on_each_pair's_order": {"agree": 21, "disagree": 0}, "mean_difference": 2.63, "mean_absolute_difference_as_percent_of_the_mean_size": 3.1, "mean_absolute_difference_in_changes_between_members_as_percent_of_their_mean_size": 1.4}}}]}